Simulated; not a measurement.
{"formula": "Hf2ZrNi4Bi2Sb2", "space_group": "I-42m", "property": "refractive index and optical absorption", "method": {"name": "r²SCAN by independent particles, moved to HSE06's gap, without excitons, local fields, phonons or spin–orbit coupling", "program": "dft", "known_error": "In our tests on 54 crystals with direct gaps over 1.2 eV, it missed the refractive index measured below the gap by 3% on average, while Abbe numbers were about a quarter too high, and absorption near the edge was often only half the measured."}, "notes": ["If p, d or f levels of Bi and Sb form a band edge, spin–orbit coupling mixes them, which can brighten a weak or forbidden transition, though not one that parity forbids.", "The onsets share the error of HSE06's gap. In our tests on eight compounds of Cr, Fe, Co or Ni without moments, HSE06's gap was always wider than the measured one, by 0.5 to 2.3 eV, about as much as it lay above plain r²SCAN's.", "The remaining notes are on the crystal's structure and ground state.", "Without spin–orbit coupling, the gap in r²SCAN of a compound of Pb, Bi or Po can be far wider than the real one, as it is in PbTe and Bi₂Te₃."], "structure": {"cell": {"a": 6.101, "c": 12.155}, "sites": [["Hf", "4d", 0, 0.5, 0.25], ["Zr", "2a", 0, 0, 0], ["Ni", "8i", 0.2383, 0.2383, 0.1342], ["Bi", "4c", 0, 0.5, 0], ["Sb", "4e", 0, 0, 0.2621]], "relaxed_in": "r²SCAN", "starting_structure": "a calculated one from the Open Quantum Materials Database"}, "values": {"refractive_index_at_long_wavelengths": 4.28, "electronic_permittivity": 18.3, "refractive_index_at_589_nm": 5.03, "refractive_index_at_589_nm_by_polarisation": {"across c": 5.1, "along c": 4.9}, "birefringence_at_long_wavelengths": 0.007, "birefringence_at_589_nm": 0.199, "abbe_number": null, "onset_of_direct_absorption_at_1_per_μm_eV": 1.32, "onset_above_band_gap_eV": 0.72, "onset_of_direct_absorption_at_10_per_μm_eV": 1.6, "direct_absorption_at_589_nm_per_μm": 61, "efficiency_of_an_ideal_solar_cell_0.5_μm_thick_by_direct_absorption_percent": 10.5}, "ground_state": {"method": "r²SCAN", "program": "dft", "energy_above_hull_meV_per_atom": 0, "magnetic_order": "none"}, "notes_on_the_results": {"notes": ["Every transition is moved up by 0.12 eV, which makes the least direct gap 1.21 eV, as in HSE06. The band gap in HSE06 is 0.60 eV, and without phonons nothing is absorbed between the two.", "The transition across r²SCAN's least direct gap, at Γ, is weak: its Kane energy 2|p|²/m is 0.10 eV, as a mean over polarisations (0.15 across c and 0.00 along c). That is summed over the 2 transitions within about 0.03 eV of the lowest. The first transition at that point whose mean Kane energy is 1 eV or more lies 1.18 eV higher.", "The polarisations' onsets lie close together: their spread, from where one reaches 1 per μm to where all do, is 0.05 eV.", "Up to 8 eV, the mean ε₂, smoothed, has a peak of 26 at 2.1 eV.", "Light of 589 nm lies above the direct gap, so the index there is the real part of a complex one, which we haven't tested and which can change fast with the wavelength. The mean index doesn't rise from 656 nm to 486, where it is 5.64 and 3.95, so it has no Abbe number.", "Sunlight (AM1.5G) offers 62.3 mA/cm² above the band gap of 0.60 eV, of which a film 500 nm thick on a mirror, with no reflection at its front, absorbs 36.1 by direct transitions. With only the radiative loss of a perfect absorber with that gap, a film's efficiency would be 10.5%. With so indirect a gap a real film also absorbs with a phonon's help, as silicon does, and could be far more efficient."]}, "run_times": {"this_property": ["HSE06 single point with band energies (11 atoms, 75 k-points, bands at 8 k-points): 97 s on 16 vCPUs (AMD EPYC).", "r²SCAN single point with independent-particle optics, 2 runs (11 atoms, 147 k-points): 45 s (1 k-point for the optics, 51 empty bands) and 13 min (79 empty bands) on 4 vCPUs (AMD EPYC).", "Together these used 80 vCPU-minutes."]}}